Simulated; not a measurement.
{"formula": "Ti4PtN2", "space_group": "Cmcm", "property": "relaxed structure and formation energy", "method": {"name": "r²SCAN", "program": "dft", "known_error": "On compounds other than oxides and halides in our tests, it missed measured formation enthalpies by 0.06 eV per atom and volumes by 1.6% on average. Its competing phases and elements may have used any of our builds. Put on one zero, their energies agreed within 0.13 meV per atom in nine of ten, but about one magnetic run in fifty ended in another state."}, "notes": ["A learned potential took the relaxation's first steps, and DFT finished it. No distortion of lower symmetry was looked for, except any that an order of spins or orbitals brings, so the crystal may be unstable against one.", "The values with spin–orbit coupling rest on a further run, with no atom moved. All the others leave it out.", "The hull is built from a list of measured and predicted phases of these elements, in the same method. Most of those were relaxed by a learned potential and then loosely by DFT, which in a few left the potential's cell as it was.", "In our tests the cohesive energies of 22 transition metals missed by 0.4 eV per atom on average, and a compound carries its elements' errors in proportion.", "The states at the Fermi level are averaged over about 0.1 eV.", "A label such as Ti1 counts that element's sites, in the structure's order.", "The formation energy is relative to ω-Ti (lower in r²SCAN than its usual form), fcc Pt and N₂ molecules.", "Our list of phases has no other structure of this formula, so none was compared."], "structure": {"cell": {"a": 3.072, "b": 10.404, "c": 10.959}, "sites": [["Ti", "4a", 0, 0, 0], ["Ti", "4c", 0, 0.4138, 0.25], ["Ti", "8f", 0, 0.2605, 0.6038], ["Pt", "4c", 0, 0.1082, 0.25], ["N", "8f", 0, 0.3663, 0.0591]], "relaxed_in": "r²SCAN", "before_relaxation": {"source": "a calculated one from the Alexandria database", "space_group": "Cmcm", "cell": {"a": 3.085, "b": 10.44, "c": 11.034}, "sites": [["Ti", "4a", 0, 0, 0], ["Ti", "4c", 0, 0.4131, 0.25], ["Ti", "8f", 0, 0.2604, 0.6032], ["Pt", "4c", 0, 0.1086, 0.25], ["N", "8f", 0, 0.3665, 0.0595]]}}, "values": {"formation_energy_eV_per_atom": -1.477, "energy_above_hull_meV_per_atom": 50, "cohesive_energy_eV_per_atom": 6.33, "band_gap_eV": 0.0, "states_at_fermi_level_per_eV_per_atom": 0.55, "unenhanced_sommerfeld_coefficient_mJ_per_K2_per_mol_of_atoms": 1.3, "density_g_per_cm3": 7.86, "volume_Å3_per_atom": 12.51, "magnetic_order": "none", "formation_energy_with_spin_orbit_eV_per_atom": -1.478, "band_gap_with_spin_orbit_eV": 0.0, "states_at_fermi_level_with_spin_orbit_per_eV_per_atom": 0.56, "dimensions_of_bonding": 3, "is_polar": false, "nearest_neighbours_Å": {"Ti–N": 2.08, "Ti–Pt": 2.54}, "neighbours": {"Ti1": "4 N at 2.17 Å, 12 Ti at 2.94 to 3.27 Å and 2 Pt at 2.96 Å", "Ti2": "2 N at 2.15 Å (153° apart), 3 Pt (2 at 2.54 and 1 at 3.18 Å) and 10 Ti (4 at 2.87, 2 at 3.07 and 4 at 3.27 Å)", "Ti3": "3 N (2 at 2.08 and 1 at 2.10 Å), 2 Pt at 2.61 Å and 10 Ti at 2.75 to 3.21 Å", "Pt": "9 Ti (6 at 2.54 to 2.61 and 3 at 2.96 to 3.18 Å) and 2 Pt at 3.07 Å", "N": "6 Ti at 2.08 to 2.17 Å [NTi₆ octahedron, angles 82 to 98°]"}, "lowest_mixture_of_other_formulas": [{"formula": "Ti3PtN", "space_group": "R-3c", "share_of_atoms": 0.536, "formation_energy_eV_per_atom": -1.358, "structure_is_from": "Alexandria"}, {"formula": "Ti6N5", "space_group": "C2/m", "share_of_atoms": 0.393, "formation_energy_eV_per_atom": -1.854, "structure_is_from": "Alexandria"}, {"formula": "TiPt", "space_group": "P2_1/m", "share_of_atoms": 0.071, "formation_energy_eV_per_atom": -1.005, "structure_is_by_analogy": true}], "energy_above_that_mixture_meV_per_atom": 50}, "notes_on_the_results": {"notes": ["Through its 4 N, Ti1 shares edges with 4 Ti, and corners with 12 Ti (Ti–N–Ti 95 to 176°). Through its 2 N, Ti2 shares corners with 10 Ti (Ti–N–Ti 85 to 162°). Through its 3 N, Ti3 shares edges with 3 Ti, and corners with 9 Ti (Ti–N–Ti 85 to 176°). That count leaves out Pt.", "No lower state came from starting with parallel or opposed spins."]}, "run_times": {"relaxation_and_ground_state": ["The learned potential PET-MAD, first guess at the structure, which DFT may not use (14 atoms): 14 s on 4 vCPUs (AMD EPYC).", "r²SCAN single point, 9 runs (14 atoms): from 16 s (192 k-points, light settings) to 38 s (192 k-points, spin-polarised, light settings) on 4 vCPUs (AMD EPYC), summing to 3.8 min.", "r²SCAN single point, 3 runs: from 13 s (14 atoms, 576 k-points) to 21 s (28 atoms, 96 k-points, spin-polarised, light settings) on 16 vCPUs (AMD EPYC), summing to 55 s.", "r²SCAN relaxation (14 atoms, 240 k-points, 6 steps): 13 s on 16 vCPUs (AMD EPYC).", "r²SCAN single point with band energies (14 atoms, 324 k-points, bands at 240 k-points): 17 s on 16 vCPUs (AMD EPYC).", "r²SCAN single point with density of states (14 atoms, 180 k-points, 1,440-point k-mesh for the density of states): 12 s on 16 vCPUs (AMD EPYC).", "r²SCAN+SOC single point with density of states (14 atoms, 180 k-points, 1,440-point k-mesh for the density of states): 55 s on 16 vCPUs (AMD EPYC).", "Together these used 57 vCPU-minutes."]}}